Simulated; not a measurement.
{"formula": "Mg2InVN4", "space_group": "Pmn2_1", "property": "Seebeck coefficient against doping and temperature", "of": {"carriers": "electrons"}, "method": {"name": "Boltzmann equation at a constant relaxation time, on r²SCAN's bands with spin–orbit coupling", "program": "The DFT code and BoltzTraP2 26.3.1", "known_error": "In our only tests with gaps over 1 eV in r²SCAN, on three oxides and TiCoSb, whose gaps reach 2.2 eV, it fell short of all 14 measured coefficients, typically by a third."}, "notes": ["BoltzTraP2 interpolated the bands from 205 k-points that symmetry leaves distinct, and misses further points near the edges by about 1 meV.", "Each mass is that of one parabolic band with as many electrons and the same conductivity or Seebeck coefficient.", "The values without an axis are for grains of all orientations side by side.", "While one sign of carrier conducts, the coefficient depends on how the relaxation time changes with energy, and not on its length. The second set of values has scattering in proportion to the density of states, which in doped crystals missed measurements by more, nearly always falling short, and sometimes had the wrong sign.", "Doping only moves the Fermi level in the static crystal's bands, which is crude at 10²¹ per cm³. Phonon drag and polarons are left out, and whether the crystal can be so doped or so heated isn't calculated.", "The remaining notes are on the crystal's structure and ground state.", "The gap in r²SCAN is typically 20 to 30% too narrow, by our tests."], "caution": "Some of these results are doubtful; see the notes after them.", "values": {"net_doping_per_cm3": [1e+18, 1e+19, 1e+20, 1e+21], "seebeck_coefficient_microvolt_per_K": {"300 K": [-754, -555, -357, -164], "600 K": [-812, -614, -415, -217], "900 K": [-836, -637, -439, -239]}, "seebeck_coefficient_with_scattering_by_density_of_states_microvolt_per_K": {"300 K": [-730, -531, -334, -150], "600 K": [-804, -605, -407, -212], "900 K": [-833, -634, -436, -237]}, "seebeck_coefficient_by_axis_microvolt_per_K": {"a": {"300 K": [-761, -562, -364, -170], "600 K": [-813, -615, -416, -216], "900 K": [-834, -635, -437, -236]}, "b": {"300 K": [-721, -523, -324, -125], "600 K": [-778, -580, -382, -185], "900 K": [-811, -612, -414, -216]}, "c": {"300 K": [-759, -560, -363, -175], "600 K": [-835, -636, -438, -242], "900 K": [-858, -660, -462, -262]}}, "conductivity_over_relaxation_time_1e18_per_ohm_m_s": {"300 K": [0.0081, 0.081, 0.81, 7.7], "600 K": [0.007, 0.07, 0.7, 6.8], "900 K": [0.0062, 0.061, 0.61, 5.9]}, "conductivity_over_relaxation_time_by_axis_1e18_per_ohm_m_s": {"a": {"300 K": [0.016, 0.16, 1.6, 16], "600 K": [0.015, 0.15, 1.5, 14], "900 K": [0.013, 0.13, 1.3, 12]}, "b": {"300 K": [0.0042, 0.042, 0.42, 3.5], "600 K": [0.0028, 0.028, 0.27, 2.4], "900 K": [0.0021, 0.021, 0.21, 1.9]}, "c": {"300 K": [0.0037, 0.037, 0.36, 3.5], "600 K": [0.0036, 0.036, 0.36, 3.6], "900 K": [0.0035, 0.035, 0.35, 3.5]}}, "fermi_level_above_the_conduction_band_bottom_eV": {"300 K": [-0.17, -0.11, -0.05, 0.02], "600 K": [-0.39, -0.27, -0.15, -0.02], "900 K": [-0.62, -0.44, -0.26, -0.07]}, "conductivity_mass_in_electron_masses": {"300 K": [3.5, 3.5, 3.5, 3.7], "600 K": [4.0, 4.0, 4.0, 4.2], "900 K": [4.6, 4.6, 4.6, 4.7]}, "seebeck_mass_in_electron_masses": {"300 K": [7.5, 7.5, 7.4, 7.0], "600 K": [5.9, 5.9, 5.9, 5.6], "900 K": [4.7, 4.7, 4.7, 4.5]}, "highest_power_factor_over_relaxation_time_1e10_W_per_m_K2_s": {"300 K": 21, "600 K": 32, "900 K": 34}, "doping_at_that_power_factor_per_cm3": {"300 K": 9e+20, "600 K": 1e+21, "900 K": 1e+21}, "seebeck_coefficient_at_that_power_factor_microvolt_per_K": {"300 K": -170, "600 K": -217, "900 K": -239}, "gap_of_these_bands_eV": 2.67}, "structure": {"cell": {"a": 6.659, "b": 5.797, "c": 5.313}, "sites": [["Mg", "4b", 0.2481, 0.1677, 0], ["In", "2a", 0, 0.3444, 0.4987], ["V", "2a", 0, 0.6735, 0.9933], ["N", "2a", 0, 0.3722, 0.0898], ["N", "2a", 0, 0.6846, 0.6562], ["N", "4b", 0.2236, 0.8234, 0.1064]], "relaxed_in": "r²SCAN", "starting_structure": "a calculated one from the Alexandria database"}, "ground_state": {"method": "r²SCAN", "program": "dft", "energy_above_hull_meV_per_atom": 10, "magnetic_order": "none"}, "notes_on_the_results": {"notes": ["The bands have a gap of 2.67 eV, against a gap of 2.67 eV without spin–orbit coupling.", "Within 0.3 eV of their bottom, the conduction bands have minima at the zone-boundary point k = (0, 0.5, 0.5) (one valley, shared by 2 bands). Here k is in the reciprocal axes of the conventional cell. Valleys with a barrier of under 15 meV between them count as one.", "The highest power factor is sought among the dopings of 10¹⁷ to 10²¹ per cm³ that give the coefficient the carriers' own sign, and leave the Fermi level within 0.5 eV of the gap. At 600 and 900 K it is still rising at one of those limits."]}, "run_times": {"this_property": ["r²SCAN+SOC single point with band energies, 3 runs (16 atoms, 48 k-points): from 31 s (bands at 19 k-points) to 65 s (bands at 181 k-points) on 16 vCPUs (Intel Xeon), summing to 2.1 min.", "BoltzTraP2, band interpolation and Boltzmann transport (16 atoms, 28 bands, 205 irreducible k-points): 9 s on 4 vCPUs (AMD EPYC).", "BoltzTraP2, band interpolation and search for valleys (16 atoms, 28 bands, 205 irreducible k-points): 4 s on 4 vCPUs (AMD EPYC).", "Together these used 35 vCPU-minutes."]}}